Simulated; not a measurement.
{"formula": "Y4CuBi", "space_group": "P2_1/m", "property": "plasma frequency and Fermi velocity", "method": {"name": "r²SCAN", "program": "The DFT code and BoltzTraP2 26.3.1", "known_error": "In our tests on 28 metals, its plasma frequencies missed the measured ones by 13% in the median and were mostly too high, most of all in the magnets Fe and FeSn, at 1.7 and 2.6 times the measured."}, "notes": ["BoltzTraP2 interpolated the bands from 1268 irreducible k-points. The sums over the Fermi surface are at 300 K, without spin–orbit coupling. The plasma frequency is Drude's, unscreened. All electrons are taken to have one mean free path λ, which isn't calculated. Correlations that make electrons heavier are left out.", "These are the figures of the magnetic order that is given, and can change much with that order."], "caution": "The crystal's structure or ground state is in some doubt; see the notes after the results.", "values": {"plasma_frequency_eV": 1.6, "rms_fermi_velocity_1e5_m_per_s": 2.17, "resistivity_times_mean_free_path_1e-16_ohm_m2": 45.2, "lowest_plasma_frequency_eV": 1.56, "highest_plasma_frequency_eV": 1.67, "resistivity_times_mean_free_path_along_best_axis_1e-16_ohm_m2": 42.4, "resistivity_times_mean_free_path_along_worst_axis_1e-16_ohm_m2": 47.2, "spin_polarisation_of_current_percent": -7}, "structure": {"cell": {"a": 6.285, "b": 6.698, "c": 8.6, "beta": 109.6}, "sites": [["Y", "2e", 0.0629, 0.25, 0.4142], ["Y", "2e", 0.1034, 0.25, 0.8787], ["Y", "4f", 0.492, 0.0009, 0.2912], ["Cu", "2e", 0.7428, 0.25, 0.5646], ["Bi", "2e", 0.7129, 0.25, 0.0479]], "relaxed_in": "r²SCAN", "starting_structure": "a calculated one from the Alexandria database"}, "ground_state": {"method": "r²SCAN", "program": "dft", "energy_above_hull_meV_per_atom": 63, "magnetic_order": "ferromagnetic", "kind_of_order_is_decided_in_this_method": false}, "notes_on_the_results": {"notes": ["The plasma frequency is 1.67 eV along [10−1] and 1.56 across that direction, with a root mean square of 1.60.", "The resistivity times λ is 42.4 × 10⁻¹⁶ Ω m² at 17° from [10−1], 46.2 along b and 47.2 at 2° from [101], with a harmonic mean of 45.2.", "The mean plasma frequency is 1.09 eV for the majority spin and 1.17 eV for the minority spin, which add in squares. In these sums the two spins have 0.35 and 0.24 states per eV and atom, with root-mean-square velocities of 1.93 and 2.49 × 10⁵ m/s. With one relaxation time, the current's spin polarisation is 7%, in favour of the minority spin.", "The remaining notes are on the crystal's structure and ground state.", "The magnetic order is undecided, since the lowest states are too close to rank with confidence. DFT often gives a metal weak moments that the real one lacks, so this one's may not be real."]}, "run_times": {"this_property": ["r²SCAN single point with band energies, 8 runs (12 atoms, 288 k-points, spin-polarised): from 38 s (bands at 70 k-points) to 1.9 min (bands at 320 k-points) on 16 vCPUs (AMD EPYC), summing to 10 min.", "BoltzTraP2, band interpolation and Boltzmann transport, 4 runs (12 atoms): from 3 s (18 bands, 70 irreducible k-points) to 12 s (19 bands, 1,268 irreducible k-points) on 4 vCPUs (AMD EPYC), summing to 23 s.", "Together these used 2.8 vCPU-hours."]}}